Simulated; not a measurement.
{"formula": "W2CrB2", "space_group": "P4/mbm", "property": "magnetic ground state among collinear orders", "method": {"name": "r²SCAN", "program": "dft", "known_error": "On metals of V to Ni other than oxides and halides in our tests, it told rightly whether a magnet has a net moment or is an antiferromagnet in 82 of 96, made strong magnets' net moments 14% too large on average, and gave moments to 13 of 22 that have no magnetic order. Its competing phases and elements may have used any of our builds. Put on one zero, their energies agreed within 0.13 meV per atom in nine of ten, but about one magnetic run in fifty ended in another state."}, "notes": ["The moments are spins alone, and a site's is that within a sphere whose radius is about 0.4 of its atom's shortest bond.", "The values with spin–orbit coupling rest on a further run, with no atom moved and the spins started along c. All the others leave it out.", "Plain r²SCAN's moments in the antiferromagnetic metals that we tested were about right where the measured ones are large, but 1 to 2 μB too high where those are about 2 μB or less. Plain r²SCAN also gives moments, small or large, to many metals that have no magnetic order."], "caution": "Some of these results are doubtful; see the notes after them.", "values": {"magnetic_order": "antiferromagnetic", "kind_of_order_is_decided_in_this_method": true, "net_moment_μB_per_formula_unit": 0.0, "site_moments_μB": {"Cr": [0.6, -0.6]}, "with_spin_orbit": {"sizes_of_spin_moments_μB": {"Cr": 0.58}}, "without_it_on_the_same_k_points": {"sizes_of_spin_moments_μB": {"Cr": 0.58}}, "list_of_orders": [{"order": "the ground state's order (spins opposed in half of the Cr–Cr pairs at 3.12 Å, all at 4.10 Å and none at 5.80 Å)", "energy_meV_per_magnetic_atom": -7.9}, {"order": "spins opposed in none of the Cr–Cr pairs at 3.12 Å, half at 4.10 Å and half at 5.80 Å", "energy_meV_per_magnetic_atom": -2.3}, {"order": "spins opposed in all of the Cr–Cr pairs at 3.12 Å, all at 4.10 Å and none at 5.80 Å", "energy_meV_per_magnetic_atom": -2.1}, {"order": "spins opposed in all of the Cr–Cr pairs at 3.12 Å, half at 4.10 Å and half at 5.80 Å (0.4 μB on Cr)", "energy_meV_per_magnetic_atom": -0.6}, {"order": "parallel spins (0.1 μB on Cr)", "energy_meV_per_magnetic_atom": 0}]}, "structure": {"cell": {"a": 5.812, "c": 3.123}, "sites": [["W", "4g", 0.1768, 0.6768, 0], ["Cr", "2b", 0, 0, 0.5], ["B", "4h", 0.3848, 0.8848, 0.5]], "relaxed_in": "r²SCAN", "starting_structure": "a calculated one, made by putting other elements into a structure from the Materials Project or the Crystallography Open Database and relaxing it with the learned potential PET-OMat"}, "ground_state": {"method": "r²SCAN", "program": "dft", "energy_above_hull_meV_per_atom": 0}, "notes_on_the_results": {"notes": ["By their coarse meshes of k-points, the list's energies can be several meV off.", "Spins are opposed in half of the Cr–Cr pairs at 3.12 Å and in all at 4.11 Å.", "This is the lowest state found from 16 collinear starts. The list's distances and energies, per Cr, are from rougher runs with fewer k-points, on the structure relaxed from parallel spins. With the two compared states relaxed and with the full k-points, this state lies 5.9 meV per Cr below the state without moments."]}}